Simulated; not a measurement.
{"formula": "BaVTeO6", "space_group": "P-31c", "property": "phonon spectrum", "method": {"name": "harmonic phonons by finite displacements in r²SCAN", "program": "The DFT code for the forces and phonopy 4.13 for the interpolation, with our own scripts for the force constants and sums", "known_error": "In our tests of r²SCAN on magnetic insulators, mostly with a U, the highest optical frequency at Γ, without any longitudinal shift, was typically 1% from the measured one and at worst 35% (17 crystals), and the entropy, which lacks the spins' part, up to 22% too low (4)."}, "notes": ["The force constants are from frozen waves at 6 distinct wavevectors, on a superlattice that is at least 10 Å across.", "Its magnetic state has less symmetry than its space group, as has any distortion that comes with it, which can split modes, and where it makes two kinds of one named point, the softer is listed.", "The LO–TO splitting is from Born charges and ε∞ found by perturbation theory with PBEsol+U, on the crystal as relaxed in PBEsol+U, with a U of 2.4 eV on V, so the longitudinal modes and the highest frequency are less sure than the rest.", "The sums over the modes are given whether or not the crystal survives to each temperature, and leave out anharmonicity, thermal expansion and the spins' part.", "An instability between the calculated wavevectors could be missed, as could a weak one to a uniform strain.", "The Debye temperature is that of a Debye spectrum with the same mean frequency, and can lie far from the usual one, which rests on the sound waves.", "The dispersion's lines are in the reciprocal axes of the conventional cell, and run from Γ up to the wave that doubles the primitive cell. A point with * is interpolated, which is least sure for the lowest branches, and can make a real mode imaginary. At ζ = 0 the longitudinal modes have their shift for that direction. The moments make some equivalent directions unlike. Each line is only one of those, and its indices don't say which.", "The values leave out spin–orbit coupling.", "The remaining notes are on the crystal's structure and ground state.", "r²SCAN can choose the wrong magnetic order, or give one to a crystal that really has none."], "caution": "The crystal's structure or ground state is in some doubt; see the notes after the results.", "values": {"has_imaginary_modes": false, "highest_frequency_cm-1": 720, "optical_frequencies_at_gamma_cm-1": [59, 59, 72, 72, 90, 90, 95, 111, 142, 170, 171, 186, 188, 197, 199, 243, 248, 255, 257, 304, 307, 310, 313, 352, 353, 358, 360, 411, 412, 418, 420, 487, 489, 491, 493, 558, 559, 566, 568, 578, 582, 632, 636, 638, 678, 679, 684, 685, 688, 688, 719], "frequencies_at_zone_boundary_cm-1": {"A": [36, 36, 36, 36, 63, 63, 84, 84, 85, 85, 147, 147, 172, 172, 191, 191, 193, 193, 248, 248, 259, 259, 307, 307, 310, 310, 352, 352, 359, 359, 414, 414, 416, 416, 489, 489, 491, 491, 562, 562, 563, 563, 583, 583, 637, 637, 681, 681, 682, 682, 688, 688, 719, 719], "M": [38, 53, 58, 69, 75, 77, 98, 99, 115, 121, 135, 143, 191, 192, 200, 205, 206, 206, 221, 226, 252, 252, 286, 287, 305, 306, 376, 378, 387, 389, 423, 436, 458, 461, 468, 475, 530, 536, 541, 547, 585, 593, 613, 621, 621, 626, 644, 646, 663, 666, 682, 693, 694, 706], "L": [49, 50, 66, 67, 69, 69, 98, 98, 118, 118, 138, 139, 190, 191, 200, 201, 211, 211, 222, 222, 248, 249, 288, 288, 305, 305, 377, 377, 387, 388, 435, 436, 457, 459, 471, 472, 533, 533, 545, 546, 589, 590, 610, 612, 629, 630, 638, 638, 666, 666, 686, 686, 701, 701]}, "dispersion_cm-1": {"(ζ, 0, 0)": {"ζ = 0": [0, 0, 0, 59, 59, 72, 72, 90, 95, 102, 111, 142, 171, 171, 187, 189, 197, 199, 243, 247, 255, 257, 304, 310, 310, 313, 353, 353, 360, 385, 411, 418, 420, 455, 488, 491, 493, 534, 559, 566, 568, 578, 582, 626, 632, 636, 638, 678, 684, 685, 688, 689, 696, 719], "ζ = 1/4*": [35, 48, 60, 71, 74, 77, 82, 96, 100, 108, 133, 146, 158, 159, 192, 199, 203, 207, 232, 241, 249, 251, 303, 304, 309, 310, 372, 374, 380, 385, 421, 425, 430, 450, 486, 486, 526, 538, 554, 558, 578, 580, 582, 624, 628, 640, 642, 660, 675, 676, 683, 689, 696, 702], "ζ = 1/2": [39, 52, 57, 69, 75, 77, 98, 99, 114, 121, 135, 142, 189, 191, 203, 205, 206, 211, 221, 225, 248, 249, 288, 289, 304, 306, 376, 378, 386, 388, 430, 443, 455, 460, 468, 474, 530, 536, 540, 547, 586, 594, 614, 620, 621, 627, 637, 639, 665, 667, 681, 693, 694, 706]}, "(ζ, ζ, 0)": {"ζ = 0": [0, 0, 0, 59, 59, 72, 72, 90, 95, 102, 111, 142, 171, 171, 186, 190, 197, 199, 243, 247, 255, 257, 305, 308, 310, 313, 353, 357, 360, 384, 412, 418, 420, 453, 487, 491, 493, 535, 558, 566, 568, 578, 582, 626, 632, 636, 638, 679, 684, 685, 688, 689, 696, 719], "ζ = 1/3*": [65, 66, 67, 69, 100, 100, 102, 104, 125, 125, 133, 133, 185, 190, 192, 194, 200, 201, 228, 230, 235, 236, 315, 316, 329, 329, 338, 338, 384, 387, 443, 449, 463, 465, 466, 473, 508, 508, 556, 556, 584, 601, 612, 613, 619, 620, 643, 644, 665, 666, 692, 693, 695, 695], "ζ = 1/2": [39, 52, 57, 69, 75, 77, 98, 99, 114, 121, 135, 142, 189, 191, 203, 205, 206, 211, 221, 225, 248, 249, 288, 289, 304, 306, 376, 378, 386, 388, 430, 443, 455, 460, 468, 474, 530, 536, 540, 547, 586, 594, 614, 620, 621, 627, 637, 639, 665, 667, 681, 693, 694, 706]}, "(0, 0, ζ)": {"ζ = 0": [0, 0, 0, 59, 59, 72, 72, 90, 90, 95, 142, 146, 171, 172, 186, 188, 197, 199, 243, 255, 257, 261, 304, 307, 310, 313, 351, 353, 358, 360, 411, 412, 418, 420, 487, 489, 491, 493, 558, 559, 566, 568, 582, 583, 636, 638, 678, 679, 684, 685, 688, 689, 713, 719], "ζ = 1/4*": [18, 18, 33, 51, 51, 78, 78, 85, 89, 89, 145, 146, 171, 172, 187, 189, 195, 197, 244, 253, 258, 261, 305, 308, 309, 312, 352, 353, 358, 359, 412, 413, 417, 418, 487, 489, 491, 493, 559, 560, 565, 567, 582, 583, 637, 637, 679, 680, 683, 684, 688, 688, 715, 719], "ζ = 1/2": [36, 36, 36, 36, 63, 63, 84, 84, 85, 85, 147, 147, 172, 172, 191, 191, 193, 193, 248, 248, 259, 259, 307, 307, 310, 310, 352, 352, 359, 359, 414, 414, 416, 416, 489, 489, 491, 491, 562, 562, 563, 563, 583, 583, 637, 637, 681, 681, 682, 682, 688, 688, 719, 719]}}, "density_of_states": {"bin_width_cm-1": 40, "percent_of_modes": [1, 9, 9, 4, 7, 7, 4, 6, 2, 7, 4, 6, 2, 6, 5, 6, 7, 8]}, "mean_frequency_cm-1": 367, "mean_frequency_by_element_cm-1": {"Ba": 88, "V": 325, "Te": 241, "O": 442}, "debye_temperature_of_the_mean_frequency_K": 705, "widest_gap_cm-1": 25, "branch_groups": [{"branches": 18, "range_cm-1": [0, 212], "kinetic_energy_percent": {"O": 36, "Ba": 33, "Te": 21, "V": 10}}, {"branches": 4, "range_cm-1": [221, 261], "kinetic_energy_percent": {"O": 86}}, {"branches": 4, "range_cm-1": [286, 330], "kinetic_energy_percent": {"O": 65, "V": 24, "Te": 11}}, {"branches": 4, "range_cm-1": [338, 393], "kinetic_energy_percent": {"O": 55, "V": 36}}, {"branches": 24, "range_cm-1": [411, 720], "kinetic_energy_percent": {"O": 89}}], "zero_point_energy_meV_per_atom": 68.3, "vibrational_free_energy_meV_per_atom": {"50 K": 68, "100 K": 66, "200 K": 56, "298 K": 38, "600 K": -51, "1000 K": -224}, "vibrational_entropy_J_per_K_mol_atoms": {"50 K": 2.1, "100 K": 6.1, "200 K": 13.8, "298 K": 20.5, "600 K": 35.3, "1000 K": 47.4}, "isochoric_heat_capacity_J_per_K_mol_atoms": {"50 K": 3.8, "100 K": 8.0, "200 K": 14.7, "298 K": 18.7, "600 K": 23.0, "1000 K": 24.2}, "isochoric_specific_heat_at_298_K_J_per_g_K": 0.408, "mean_on_site_force_constant_N_per_m": {"Ba": 78, "V": 400, "Te": 697, "O": 219}, "rms_displacement_along_one_axis_at_298_K_Å": {"Ba": 0.1, "V": 0.08, "Te": 0.074, "O": 0.098}, "rms_displacement_along_one_axis_at_0_K_Å": {"Ba": 0.04, "V": 0.04, "Te": 0.032, "O": 0.058}, "rms_displacement_by_axis_at_298_K_Å": {"Ba": {"c": 0.081, "perpendicular to c": 0.108}, "V": {"c": 0.092, "perpendicular to c": 0.073}, "Te": {"c": 0.084, "perpendicular to c": 0.068}, "O": {"c": 0.1, "perpendicular to c": 0.097}}}, "structure": {"cell": {"a": 5.203, "c": 11.444}, "sites": [["Ba", "2b", 0, 0, 0], ["V", "2c", "1/3", "2/3", 0.25], ["Te", "2d", "2/3", "1/3", 0.25], ["O", "12i", -0.0002, 0.3983, 0.654]], "relaxed_in": "r²SCAN", "starting_structure": "a calculated one from the Alexandria database"}, "ground_state": {"method": "r²SCAN", "program": "dft", "energy_above_hull_meV_per_atom": 55, "magnetic_order": "antiferromagnetic"}, "notes_on_the_results": {"notes": ["The optical frequencies at Γ are without the shift of the longitudinal modes, which takes none above the highest.", "The zone's boundary is listed only where a wave doubles the cell. The softest mode there has 32% of its kinetic energy on Te, 31% on Ba, 24% on O and 13% on V, and moves the atoms mostly perpendicular to c.", "The forces are those of its calculated antiferromagnetic order at 0 K.", "The remaining notes are on the crystal's structure and ground state.", "Without a U, the gap in r²SCAN of a compound with moments on an open d shell can be several times too narrow."]}, "run_times": {"this_property": ["r²SCAN single point, 134 runs (spin-polarised): from 35 s (36 atoms, 48 k-points) to 2.1 min (72 atoms, 24 k-points) on 16 vCPUs, summing to 2.4 h.", "PBEsol+U single point, 3 runs (36 atoms, spin-polarised): from 13 s (24 k-points) to 21 s (72 k-points) on 16 vCPUs (AMD EPYC), summing to 49 s.", "PBEsol+U search for the lowest filling of the orbitals (36 atoms, 6 k-points, spin-polarised, light settings): 92 s on 4 vCPUs (AMD EPYC).", "PBEsol+U relaxation (36 atoms, 24 k-points, spin-polarised, 6 steps): 23 s on 16 vCPUs (AMD EPYC).", "PBEsol+U single point with band energies, 2 runs (36 atoms, 72 k-points, spin-polarised): 35 s (bands at 33 k-points) and 42 s (bands at 54 k-points) on 16 vCPUs (AMD EPYC).", "PBEsol+U DFPT permittivity and Born charges with their ground state (36 atoms, 36 k-points, further k-points of its own for the field's response, spin-polarised): 2.1 min on 16 vCPUs (AMD EPYC).", "phonopy, phonon spectrum and thermal properties from given force constants (18 atoms): 7 s on 4 vCPUs (AMD EPYC).", "phonopy, phonon density of states from given force constants (18 atoms): 5 s on 4 vCPUs (AMD EPYC).", "phonopy, phonon dispersion from given force constants (18 atoms): 2 s on 4 vCPUs (AMD EPYC).", "Together these used 39 vCPU-hours."]}}